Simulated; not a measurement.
{"formula": "CoTaO4", "space_group": "P2/c", "property": "band gap", "method": {"name": "HSE06, without phonons or spin–orbit coupling, but for the values that name the coupling", "program": "dft", "known_error": "In our tests on eight compounds of Cr, Fe, Co or Ni without moments, HSE06's gap was always wider than the measured one, by 0.5 to 2.3 eV, about as much as it lay above plain r²SCAN's."}, "notes": ["If this gap lies between the filled and the empty d levels of Co, HSE06 may overstate it, since in pyrite it sets such levels over 1 eV farther apart than GW does (Zhang and Jiang, 2021, Front. Chem. 9, 747972).", "HSE06's band edges were sought on its k-mesh, at points where the ground state's bands lie at or near their edges, and where its own levels pointed to a narrower gap. So a place that symmetry doesn't fix is usually taken from those bands, and is only rough.", "Coordinates of k are in the reciprocal axes of the conventional cell."], "values": {"band_gap_eV": 3.22, "gap_type": "indirect", "valence_top_at": "zone-boundary point k = (0.5, 0.5, 0)", "conduction_bottom_at": "near k = (0.48, 0.5, −0.36)", "least_direct_gap_eV": 3.32, "least_direct_gap_at": "zone-boundary point k = (0.5, 0.5, 0)", "band_gap_with_spin_orbit_eV": 3.21}, "structure": {"cell": {"a": 4.483, "b": 5.458, "c": 4.928, "beta": 91.62}, "sites": [["Co", "2e", 0, 0.1404, 0.25], ["Ta", "2f", 0.5, 0.6779, 0.25], ["O", "4g", 0.2237, 0.1092, 0.9267], ["O", "4g", 0.2668, 0.3832, 0.4144]], "relaxed_in": "r²SCAN+U (U = 2.3 eV on Co)", "starting_structure": "a calculated one from the Open Quantum Materials Database"}, "ground_state": {"method": "r²SCAN+U", "program": "dft", "energy_above_hull_meV_per_atom": 60, "band_gap_eV": 1.98, "band_gap_with_spin_orbit_eV": 1.97, "magnetic_order": "none"}, "notes_on_the_results": {"notes": ["The gap with spin–orbit coupling is HSE06's, less the 0.01 eV that the coupling takes from the gap in r²SCAN on this structure."]}, "run_times": {"this_property": ["HSE06 single point with band energies (12 atoms, 90 k-points, bands at 8 k-points): 14 s on 16 vCPUs (AMD EPYC).", "r²SCAN single point, 2 runs (12 atoms): 8 s (72 k-points) and 20 s (336 k-points) on 4 vCPUs (AMD EPYC).", "r²SCAN single point with band energies (12 atoms, 72 k-points, bands at 167 k-points): 7 s on 16 vCPUs (AMD EPYC).", "r²SCAN single point with band energies, 2 runs (12 atoms, 72 k-points): 10 s (bands at 30 k-points) and 12 s (bands at 55 k-points) on 4 vCPUs (AMD EPYC).", "r²SCAN+SOC single point with band energies (12 atoms, 72 k-points, with a search for the band edges over many further k-points): 9 s on 16 vCPUs (AMD EPYC).", "Together these used 11 vCPU-minutes.", "Of these, the runs added for a hybrid functional (methods run: HSE06) used 3.7 vCPU-minutes.", "Of these, the runs added for a study of the band edges with spin–orbit coupling (methods run: r²SCAN, r²SCAN+SOC) used 7.6 vCPU-minutes.", "A calculation may also rest on runs that weren't added for it."]}}